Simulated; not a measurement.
{"formula": "TiV6Cr2", "space_group": "C2/m", "property": "relaxed structure and formation energy", "method": {"name": "r²SCAN", "program": "dft", "known_error": "On magnetic metals in our tests, it missed measured formation enthalpies by 0.08 eV per atom and volumes by 2% on average. Its competing phases and elements may have used one too. Put on one zero, their energies agreed within 0.13 meV per atom in nine of ten, but about one magnetic run in fifty ended in another state."}, "notes": ["A learned potential took the relaxation's first steps, and DFT finished it. No distortion of lower symmetry was looked for, except any that an order of spins or orbitals brings, so the crystal may be unstable against one.", "The hull is built from a list of measured and predicted phases of these elements, in the same method. Most of those were relaxed by a learned potential and then loosely by DFT, which in a few left the potential's cell as it was.", "In our tests the cohesive energies of 22 transition metals missed by 0.4 eV per atom on average, and a compound carries its elements' errors in proportion.", "The states at the Fermi level are averaged over about 0.1 eV.", "A label such as V1 counts that element's sites, in the structure's order.", "The formation energy is relative to ω-Ti (lower in r²SCAN than its usual form), bcc V and antiferromagnetic bcc Cr.", "Our list of phases has no other structure of this formula, so none was compared.", "r²SCAN puts the magnetic metals Cr, Fe and Co too low in energy beside many of their compounds, so one that has been made can seem unstable, most of all where that element is among its competing phases. In our tests, the formation energies of CoSb, Co₂P, Zr₂Co, HfCo₂, FeGe, FeSi and Cr₃Si lay about 0.1 to 0.2 eV per atom above measured ones, but those of Pt's alloys with Cr or Fe (CrPt₃, FePt, FePt₃ and Fe₃Pt) lay about as far below."], "caution": "Some of these results are doubtful; see the notes after them.", "values": {"formation_energy_eV_per_atom": 0.039, "energy_above_hull_meV_per_atom": 45, "cohesive_energy_eV_per_atom": 4.37, "band_gap_eV": 0.0, "states_at_fermi_level_per_eV_per_atom": 1.23, "unenhanced_sommerfeld_coefficient_mJ_per_K2_per_mol_of_atoms": 2.91, "density_g_per_cm3": 6.34, "volume_Å3_per_atom": 13.32, "magnetic_order": "ferrimagnetic", "kind_of_order_is_decided_in_this_method": false, "net_moment_μB_per_formula_unit": 1.88, "dimensions_of_bonding": 3, "is_polar": false, "nearest_neighbours_Å": {"V–Cr": 2.47, "Ti–Cr": 2.66}, "neighbours": {"Ti": "4 Cr at 2.66 Å, 8 V (4 at 2.70, 2 at 2.90 and 2 at 2.98 Å) and 2 Ti at 2.96 Å", "V1": "3 Cr (2 at 2.52 and 1 at 3.01 Å), 10 V at 2.60 to 3.06 Å and 1 Ti at 2.98 Å", "V2": "4 Cr (2 at 2.47, 1 at 3.14 and 1 at 3.18 Å), 7 V at 2.62 to 2.96 Å and 3 Ti (2 at 2.70 and 1 at 2.90 Å)", "V3": "3 Cr (2 at 2.50 and 1 at 2.98 Å) and 11 V at 2.60 to 3.01 Å", "Cr": "10 V (6 at 2.47 to 2.52 and 4 at 2.98 to 3.18 Å), 2 Ti at 2.66 Å and 2 Cr at 2.96 Å"}, "lowest_mixture_of_other_formulas": [{"formula": "V", "share_of_atoms": 0.444}, {"formula": "TiV2", "space_group": "I4/mmm", "share_of_atoms": 0.333, "formation_energy_eV_per_atom": -0.016, "structure_is_from": "Alexandria"}, {"formula": "Cr", "share_of_atoms": 0.222}], "energy_above_that_mixture_meV_per_atom": 45}, "structure": {"cell": {"a": 9.454, "b": 2.958, "c": 9.019, "beta": 108.12}, "sites": [["Ti", "2a", 0, 0, 0], ["V", "4i", 0.0078, 0, 0.3331], ["V", "4i", 0.3226, 0, 0.1205], ["V", "4i", 0.3324, 0, 0.4397], ["Cr", "4i", 0.3276, 0, 0.7691]], "relaxed_in": "r²SCAN", "before_relaxation": {"source": "a calculated one from the Alexandria database", "space_group": "C2/m", "cell": {"a": 9.505, "b": 2.96, "c": 9.046, "beta": 109.01}, "sites": [["Ti", "2a", 0, 0, 0], ["V", "4i", 0.0073, 0, 0.3317], ["V", "4i", 0.3226, 0, 0.1191], ["V", "4i", 0.3322, 0, 0.4386], ["Cr", "4i", 0.3278, 0, 0.7687]]}}, "notes_on_the_results": {"notes": ["The relaxed crystal is itself among the listed phases, one from Alexandria.", "The magnetic order is undecided, since the lowest states are too close to rank with confidence. DFT often gives a metal weak moments that the real one lacks, so this one's may not be real."]}, "run_times": {"relaxation_and_ground_state": ["The learned potential PET-OMat, first guess at the structure, which DFT may not use (9 atoms): 9 s on 4 vCPUs (AMD EPYC).", "r²SCAN single point, 2 runs (9 atoms, 108 k-points, spin-polarised): 89 s to 2.8 min each on 4 vCPUs (AMD EPYC).", "r²SCAN single point, 46 runs (spin-polarised): from 33 s (9 atoms, 432 k-points, light settings) to 5.2 min (9 atoms, 400 k-points, light settings) on 16 vCPUs (AMD EPYC), summing to 1.7 h.", "r²SCAN relaxation, 9 runs: from 13 s (9 atoms, 320 k-points, 7 steps) to 2.0 min (18 atoms, 480 k-points, spin-polarised, 8 steps) on 16 vCPUs (AMD EPYC), summing to 7.2 min.", "r²SCAN single point, 2 runs (9 atoms, light settings): 18 s (432 k-points) and 22 s (512 k-points) on 4 vCPUs (AMD EPYC).", "r²SCAN single point, 19 runs: from 7 s (9 atoms, 864 k-points) to 60 s (18 atoms, 480 k-points, spin-polarised) on 16 vCPUs (AMD EPYC), summing to 7.7 min.", "r²SCAN single point with band energies (9 atoms, 960 k-points, bands at 482 k-points, spin-polarised): 54 s on 16 vCPUs (AMD EPYC).", "Together these used 32 vCPU-hours."]}}